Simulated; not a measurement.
{"formula": "Hf3Ru4Sb", "space_group": "R-3m", "property": "electric field gradients and quadrupole couplings", "method": {"name": "r²SCAN", "program": "dft", "known_error": "In our tests on 74 crystals, none a known magnet or with a U, 83 quadrupole couplings lay typically 10% from the measured ones, but small ones can be far off, and in four salts with nearly degenerate d orbitals Fe's Mössbauer splittings were mostly 1.6 to 3 times too large."}, "notes": ["The gradients are for atoms at rest. Vzz is the tensor's principal value of largest size. A coupling is the size of eQVzz/h, for the isotope's tabulated quadrupole moment Q (Stone, IAEA, INDC(NDS)-0833, 2021). A site's number counts its element's sites in the structure's order.", "Spin–orbit coupling is left out, which can move the gradients at and beside Hf and Sb. In our tests it moved some heavy elements' by next to nothing, and Bi's in Bi₂Se₃ by over half.", "The gradients are those of the magnetic state, whose order, uneven filling of the orbitals or slight distortion can give a site a gradient or an asymmetry that the structure's symmetry forbids. Where it makes a site's atoms differ, the largest is given. An NQR line leaves out the hyperfine field of that order, which would split it.", "The remaining notes are on the crystal's structure and ground state.", "The magnetic orders were compared without spin–orbit coupling, which is strong on Ru, and can change which is lowest."], "caution": "The crystal's structure or ground state is in some doubt; see the notes after the results.", "structure": {"cell": {"a": 4.548, "c": 22.47}, "sites": [["Hf", "3a", 0, 0, 0], ["Hf", "6c", 0, 0, 0.2487], ["Ru", "6c", 0, 0, 0.1225], ["Ru", "6c", 0, 0, 0.3737], ["Sb", "3b", 0, 0, 0.5]], "relaxed_in": "r²SCAN", "starting_structure": "a guess, made by putting other elements into another crystal's structure, and relaxing or resizing it with learned potentials"}, "values": {"sites": {"Hf1": {"Vzz_1e21_V_per_m2": -3.51, "asymmetry": 0.0, "isotope": "177Hf", "quadrupole_coupling_size_MHz": 286, "highest_NQR_line_MHz": 61.3}, "Hf2": {"Vzz_1e21_V_per_m2": 2.41, "asymmetry": 0.0, "isotope": "177Hf", "quadrupole_coupling_size_MHz": 196, "highest_NQR_line_MHz": 42.0}, "Ru1": {"Vzz_1e21_V_per_m2": 0.71, "asymmetry": 0.0, "isotope": "101Ru", "quadrupole_coupling_size_MHz": 7.85, "highest_NQR_line_MHz": 2.36}, "Ru2": {"Vzz_1e21_V_per_m2": 0.04, "asymmetry": 0.0, "isotope": "101Ru", "quadrupole_coupling_size_MHz": 0.466, "highest_NQR_line_MHz": 0.14}, "Sb": {"Vzz_1e21_V_per_m2": -0.86, "asymmetry": 0.0, "Vzz_axis": "along c (towards a neighbouring Ru)", "isotope": "121Sb", "quadrupole_coupling_size_MHz": 11.3, "highest_NQR_line_MHz": 3.39}}}, "ground_state": {"method": "r²SCAN", "program": "dft", "energy_above_hull_meV_per_atom": 37, "magnetic_order": "ferromagnetic"}, "notes_on_the_results": {"notes": ["By Löwdin's projections, Sb's p orbital along the axis of Vzz holds 1.13 electrons, and the two across it 1.13 each on average. These counts move charge from anions to cations, so they compare only between sites with like neighbours, and to about 0.03 electron. In our tests an imbalance of under 0.2 electron followed the gradient poorly.", "At Hf1, Hf2, Ru1 and Ru2, a coarser mesh of k-points may change the gradient by up to a quarter, or by 0.04 × 10²¹ V/m² where it is small.", "The remaining notes are on the crystal's structure and ground state.", "DFT often gives a metal weak moments that the real one lacks, so this one's may not be real."]}, "run_times": {"this_property": ["r²SCAN single point with electric field gradients, 2 runs (8 atoms, spin-polarised): 41 s (1,372 k-points) and 62 s (2,916 k-points) on 16 vCPUs (AMD EPYC).", "r²SCAN single point (8 atoms, 864 k-points, spin-polarised): 34 s on 16 vCPUs (AMD EPYC).", "Together these used 37 vCPU-minutes."]}}